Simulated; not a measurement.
{"formula": "GeSbS", "space_group": "C2/m", "property": "Seebeck coefficient against doping and temperature", "of": {"carriers": "holes"}, "method": {"name": "Boltzmann equation at a constant relaxation time, on HSE06's bands with spin–orbit coupling, as our own script fitted them to its levels and r²SCAN's", "program": "The DFT code and BoltzTraP2 26.3.1", "known_error": "In our tests on five undoped semimetals at 300 K, it had the wrong sign in two, and missed the measured coefficients by 8 to 79 μV/K, while it gave another, Fe₂VAl, a false gap of about 1 eV. In later tests with the DFT code on ScAs and WSi₂, whose bands overlap by over 1 eV, it had the right signs, and missed their small coefficients by up to 7 μV/K. Our only test on a doped crystal whose bands overlap by over 0.1 eV in r²SCAN was Cu₃SbSe₄, which is really a semiconductor, and there it missed measured coefficients by up to 370 μV/K."}, "notes": ["Each mass is that of one parabolic band with as many holes and the same conductivity or Seebeck coefficient. Those are of the holes alone, and count the undoped crystal's own among them. The Seebeck mass is null where no such band was found.", "While one sign of carrier conducts, the coefficient depends on how the relaxation time changes with energy, and not on its length. The second set of values has scattering in proportion to the density of states, which in doped crystals missed measurements by more, nearly always falling short, and sometimes had the wrong sign. Among undoped semimetals it had the measured sign in CoSi, NbP, NbAs, TaAs and ScAs, but on r²SCAN's bands not in Fe₂VAl.", "Doping only moves the Fermi level in the static crystal's bands, which is crude at 10²¹ per cm³. Phonon drag and polarons are left out, and whether the crystal can be so doped or so heated isn't calculated."], "caution": "Some of these results are doubtful; see the notes after them.", "values": {"seebeck_coefficient_microvolt_per_K": null}, "structure": {"cell": {"a": 14.663, "b": 3.292, "c": 7.068, "beta": 114.19}, "sites": [["Ge", "4i", 0.0715, 0, 0.3631], ["Sb", "4i", 0.1288, 0, 0.7751], ["S", "4i", 0.3646, 0, 0.7583]], "relaxed_in": "r²SCAN+rVV10", "starting_structure": "a calculated one from the Alexandria database"}, "ground_state": {"method": "r²SCAN+rVV10", "program": "dft", "energy_above_hull_meV_per_atom": 68, "magnetic_order": "none"}, "notes_on_the_results": {"notes": ["The interpolation misses further points by about 21 meV and puts a band edge 60 meV beyond every calculated level, which is more than our check allows. So the figures are only a guide, and aren't counted as this crystal's values.", "The bands are r²SCAN's, corrected by a fit to HSE06's own levels at 78 k-points. Near the edges the fit misses a point that is left out of it by about 8 meV, on average.", "The bands have an overlap of 3.64 eV, against an overlap of 3.11 eV in r²SCAN with spin–orbit coupling. A narrow gap or an overlap can change much with the method, and these results with it.", "Within 0.3 eV of their top, the valence bands have maxima at the zone-boundary point k = (1, 0, −0.5) (one valley). Here k is in the reciprocal axes of the conventional cell. Valleys with a barrier of under 15 meV between them count as one.", "BoltzTraP2 interpolated the bands from 612 k-points that symmetry leaves distinct, and misses further points in and around the overlap by about 21 meV.", "If the real crystal has a gap, even HSE06 may leave it too narrow or closed, since the structure was relaxed without one, which can move the bonds that set it.", "The undoped crystal's own electrons and holes change the coefficient by 10 μV/K or more up to 10²¹ per cm³ at 300 K, up to 10²¹ at 600 K and up to 10²¹ at 900 K, and the second set's often at heavier doping and lower temperature too. Those values, of which some even have their sign reversed, hang on the overlap, and on giving electrons and holes the same relaxation time.", "The undoped values hang on the overlap, and the coefficient above all on the assumption that electrons and holes have the same relaxation time.", "The values without an axis are for grains of all orientations side by side. In so low a symmetry the axes are the conductivity's principal ones, which are found anew at each doping and temperature. It can conduct under 5% as well along the third as it does at best, so the coefficient there is of little use, and a few carriers of the other sign can set it.", "The highest power factor is sought among the dopings of 10¹⁷ to 10²¹ per cm³ that give the coefficient the carriers' own sign, and leave the Fermi level within 0.5 eV of the overlap. At 600 and 900 K there is no such doping. At 300 K its coefficient is under 100 μV/K in size, so the carriers' own conduction of heat would leave a poor thermoelectric."]}, "run_times": {"this_property": ["r²SCAN single point, 2 runs (6 atoms): 6 s (64 k-points) and 17 s (648 k-points) on 4 vCPUs (AMD EPYC).", "r²SCAN single point with band energies (6 atoms, 288 k-points, bands at 424 k-points): 15 s on 16 vCPUs (AMD EPYC).", "r²SCAN+SOC single point with band energies, 8 runs (6 atoms, 405 k-points): from 15 s (bands at 133 k-points) to 39 s (bands at 143 k-points) on 16 vCPUs, summing to 3.8 min.", "Gaussian-process model of a hybrid's correction to the bands, 4 runs: 1 s each on 4 vCPUs (Intel Xeon), summing to 4 s.", "HSE06+SOC single point with band energies, 3 runs (6 atoms, 36 k-points, light settings): from 75 s (bands at 20 k-points) to 78 s (bands at 25 k-points) on 16 vCPUs (Intel Xeon), summing to 3.8 min.", "BoltzTraP2, band interpolation and Boltzmann transport (6 atoms, 11 bands, 612 irreducible k-points): 9 s on 4 vCPUs (Intel Xeon).", "BoltzTraP2, band interpolation and search for valleys (6 atoms, 11 bands, 612 irreducible k-points): 6 s on 4 vCPUs (Intel Xeon).", "Together these used 2.1 vCPU-hours."]}}